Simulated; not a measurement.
{"formula": "Ba3Lu4O9", "space_group": "R32", "property": "piezoelectric response", "method": {"name": "r²SCAN, from the Berry phases and stresses of strained cells, the Born charges and the vibrations at Γ, at 0 K", "program": "dft", "known_error": "In our tests of r²SCAN on three crystals like wurtzite, d₃₃ was 2 to 20% from the measured one, and a soft crystal's coefficients, or those whose electrons' and atoms' parts largely cancel, can be much further off."}, "notes": ["The coefficients are the independent ones of one domain, in Voigt's notation, with x along a and y in the plane of a and b. e is for a held strain, and d for a free crystal.", "The remaining notes are on the crystal's structure and ground state.", "The gap in r²SCAN is typically 20 to 30% too narrow, by our tests."], "structure": {"cell": {"a": 6, "c": 24.89}, "sites": [["Ba", "3a", 0, 0, 0], ["Ba", "6c", 0, 0, 0.4183], ["Lu", "6c", 0, 0, 0.157], ["Lu", "6c", 0, 0, 0.2819], ["O", "9d", 0.5498, 0, 0], ["O", "18f", 0.0122, 0.4611, 0.4436]], "relaxed_in": "r²SCAN", "starting_structure": "a calculated one from the Open Quantum Materials Database"}, "values": {"largest_longitudinal_e_C_per_m2": 0.08, "largest_longitudinal_d_pC_per_N": 0.4, "largest_shear_d_pC_per_N": 4.0, "size_of_hydrostatic_d_pC_per_N": 0.0, "largest_longitudinal_g_mV_m_per_N": 2.3, "largest_thickness_coupling_k2_percent": 0.0, "largest_shear_thickness_coupling_k2_percent": 0.1, "largest_clamped_film_e31f_C_per_m2": 0.26, "largest_harvesting_figure_GPa": 0.4, "e_C_per_m2": {"e11": 0.08, "e14": -0.19}, "d_pC_per_N": {"d11": 0.4, "d14": -4.0}, "elastic_constants_GPa": {"C11": 210, "C12": 85.5, "C13": 58.5, "C33": 235, "C44": 45.3, "C14": -6.5}}, "ground_state": {"method": "r²SCAN", "program": "dft", "energy_above_hull_meV_per_atom": 8, "magnetic_order": "none"}, "notes_on_the_results": {"notes": ["The longitudinal e is largest in size along a, at +0.08 C/m². Of that, −0.07 comes from the electrons with the atoms held, and +0.15 from the atoms' shifts, to which the vibration at 105 cm⁻¹ (90% Ba, by kinetic energy) gives +0.18.", "A plate's most nearly longitudinal thickness vibration has a coupling k² of under 0.1%, however the plate is cut. A shear thickness vibration's k² is up to 0.1%, with the normal along (x, y, z) = (0.00, −0.91, 0.41).", "In a film that its substrate holds in the plane, the transverse coefficient e₃₁,f, which is the charge on its faces for a stretch in the plane, is up to 0.26 C/m² in size, with the film's normal along a. The harvesting figure e₃₁,f²/ε is up to 0.4 GPa, with the normal along a.", "In size, the largest longitudinal d is 0.4 pC/N, along a. The largest voltage coefficient g of a plate with electrodes on its faces, which is d over the free crystal's permittivity, both along its normal, is 2.3 mV m/N, along a. The largest shear coefficient of any cut is 4.0 pC/N in size, with the field along (x, y, z) = (0.00, 0.99, 0.11), and the shear in the plane normal to the field. The crystal isn't polar, so an equal pressure on all sides gives no polarisation.", "The remaining notes are on the crystal's structure and ground state.", "The crystal lies 8 meV per atom above another structure of this formula, one from the Materials Project in space group R3."]}, "run_times": {"this_property": ["r²SCAN DFPT Γ-point phonons, permittivity and Born charges with their ground state (16 atoms, 49 k-points, 64-point k-mesh for the field's response in a reduced basis): 14 min on 16 vCPUs (AMD EPYC).", "r²SCAN single point with Berry-phase polarisation, 5 runs (16 atoms, 5×5×5 k-mesh): 57 to 99 s each on 4 vCPUs (AMD EPYC), summing to 7.4 min.", "Together these used 4.2 vCPU-hours."]}}